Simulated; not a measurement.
{"formula": "Ba2MgUO6", "space_group": "Fm-3m", "property": "refractive index and optical absorption", "method": {"name": "r²SCAN with spin–orbit coupling, by independent particles, with the shift that would give HSE06's gap without the coupling, and without excitons, local fields or phonons", "program": "dft", "known_error": "In our tests it missed 15 measured gaps of compounds of Tl, Pb or Bi by 0.4 eV on average, mostly too low, and eight refractive indices were 4% too high."}, "notes": ["Each transition is smeared by 0.1 eV, which limits how well an onset is placed.", "The remaining notes are on the crystal's structure and ground state.", "Where empty 5f levels set the gap, that in r²SCAN can be far narrower than a hybrid functional's, and we haven't tested it against measurement.", "With spin–orbit coupling a gap in r²SCAN is usually too narrow, so it needn't be nearer the real one than the gap without."], "caution": "Some of these results are doubtful; see the notes after them.", "values": {"refractive_index_at_long_wavelengths": 1.98, "electronic_permittivity": 3.93, "refractive_index_at_589_nm": 2.02, "abbe_number": 34, "onset_of_direct_absorption_at_1_per_μm_eV": 3.87, "onset_above_band_gap_eV": 0.23, "onset_of_direct_absorption_at_10_per_μm_eV": 5.01, "direct_absorption_at_589_nm_per_μm": 0, "efficiency_of_an_ideal_solar_cell_0.5_μm_thick_by_direct_absorption_percent": 0.4}, "structure": {"cell": {"a": 8.391}, "sites": [["Ba", "8c", 0.25, 0.25, 0.25], ["Mg", "4a", 0, 0, 0], ["U", "4b", 0.5, 0.5, 0.5], ["O", "24e", 0.2518, 0, 0]], "relaxed_in": "r²SCAN", "starting_structure": "a calculated one from the Materials Project"}, "ground_state": {"method": "r²SCAN", "program": "dft", "energy_above_hull_meV_per_atom": 0, "magnetic_order": "none"}, "notes_on_the_results": {"notes": ["Every transition is moved up by 1.63 eV, which without the coupling would make the least direct gap 3.95 eV, as in HSE06. The coupling narrows r²SCAN's least direct gap by 0.31 eV, to 2.02 eV, which the shift makes 3.65 eV. It narrows r²SCAN's band gap by 0.30 eV, and the same change turns the 3.94 eV in HSE06 into 3.64 eV.", "Up to 11 eV, the mean ε₂, smoothed, has peaks of 2.3 at 5.7 eV, 4.6 at 7.9 eV and 5.9 at 9.4 eV.", "Without the coupling, by the same functional and shift, absorption would reach 1 per μm at 4.67 eV, which is 0.73 eV above its band gap of 3.94 eV; the index at 589 nm would be 2.03; the Abbe number would be 33.8; a film's efficiency would be 0.0%.", "With an empty 5f shell, the real absorption can begin far under HSE06's gap. UO₃'s begins about 1 eV under it (Wei et al., Chem. Sci. 16, 6744, 2025), and uranyl salts absorb from 2.5 eV (Skrodzki et al., Sci. Rep. 8, 11629, 2018), though our HSE06 gives UO₂F₂ a gap of 5.0 eV. r²SCAN misplaces the f levels of uranium, so the transitions from or to them are unreliable."]}, "run_times": {"this_property": ["HSE06 single point with band energies (10 atoms, 4×4×4 k-mesh, bands at 2 k-points): 25 s on 16 vCPUs (AMD EPYC).", "r²SCAN+SOC single point with band energies (10 atoms, 4×4×4 k-mesh, with a search for the band edges over many further k-points): 36 s on 16 vCPUs (AMD EPYC).", "r²SCAN+SOC single point with independent-particle optics (10 atoms, 5×5×5 k-mesh, 30×30×30 k-mesh for the optics, 108 empty bands): 39 min on 16 vCPUs (AMD EPYC).", "r²SCAN single point with independent-particle optics (10 atoms, 5×5×5 k-mesh, 30×30×30 k-mesh for the optics, 54 empty bands): 88 s on 16 vCPUs (AMD EPYC).", "r²SCAN single point with independent-particle optics (10 atoms, 5×5×5 k-mesh, 54 empty bands): 2.6 min on 4 vCPUs (Intel Xeon).", "Together these used 11 vCPU-hours."]}}